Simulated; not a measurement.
{"formula": "TbMn2", "space_group": "Fd-3m", "property": "relaxed structure and formation energy", "method": {"name": "r²SCAN", "program": "our DFT code", "known_error": "On magnetic metals in our tests, it missed measured formation enthalpies by 0.08 eV per atom and volumes by 2% on average. Its competing phases and elements may have used any of our builds. Put on one zero, their energies agreed within 0.13 meV per atom in nine of ten, but about one magnetic run in fifty ended in another state."}, "notes": ["A learned potential took the relaxation's first steps, and DFT finished it. No distortion of lower symmetry was looked for, except any that an order of spins or orbitals brings, so the crystal may be unstable against one.", "The hull is built from a list of measured and predicted phases of these elements, in the same method. Most of those were relaxed by a learned potential and then loosely by DFT, which in a few left the potential's cell as it was.", "The states at the Fermi level are averaged over about 0.1 eV.", "Tb is calculated as trivalent, with its 4f electrons held in the core, so their moment and levels are left out. Its PAW file is pslibrary's, regenerated with an added f projector that was set by agreement with VASP.", "Holding 4f in the core leaves false steps in formation energy from one lanthanide to the next. The energy above the hull mostly cancels these steps. A frozen 4f shell overstates the lanthanides' contraction.", "r²SCAN can give a metal moments that are too large, or that the real one lacks, and can choose the wrong order.", "r²SCAN's large moments on Mn made several metals' volumes over 5% too large in our tests."], "caution": "Some of these results are doubtful; see the notes after them.", "values": {"formation_energy_eV_per_atom": -0.085, "energy_above_hull_meV_per_atom": 0, "band_gap_eV": 0.0, "states_at_fermi_level_per_eV_per_atom": 0.71, "unenhanced_sommerfeld_coefficient_mJ_per_K2_per_mol_of_atoms": 1.67, "density_g_per_cm3": 7.39, "volume_Å3_per_atom": 20.13, "magnetic_order_without_4f_moments": "antiferromagnetic", "kind_of_order_is_decided_in_this_method": true, "net_moment_without_4f_moments_μB_per_formula_unit": 0.0, "dimensions_of_bonding": 3, "is_polar": false, "nearest_neighbours_Å": {"Mn–Mn": 2.77, "Tb–Mn": 3.25}, "neighbours": {"Tb": "12 Mn at 3.25 Å and 4 Tb at 3.40 Å", "Mn": "6 Mn at 2.77 Å and 6 Tb at 3.25 Å [icosahedron]"}, "lowest_mixture_of_other_formulas": [{"formula": "Tb6Mn23", "space_group": "Fm-3m", "share_of_atoms": 0.841, "formation_energy_eV_per_atom": -0.098, "structure_is_from": "the Materials Project"}, {"formula": "Tb", "share_of_atoms": 0.159}], "energy_above_that_mixture_meV_per_atom": -3}, "measured": ["Measured at an unlisted temperature: a = 7.620 Å (Wernick et al., Journal of Physics and Chemistry of Solids 23, 567, 1962; COD 1539314). The relaxed volume is 9.2% larger.", "The measured magnetic order is antiferromagnetic, in a slight rhombohedral distortion of the cubic structure, at 2 K, by neutron diffraction, on a single crystal (quoted by Zou et al., Journal of Materials Chemistry C, 2015). The calculation holds the 4f electrons of Tb in the core, and so leaves out their moments.", "A real order can be non-collinear, or repeat over a longer distance than any of the few arrangements that are calculated.", "Measured: volume 18.44 Å³/atom (diffraction).", "Measured: volume 18.65 Å³/atom (diffraction)."], "structure": {"origin_choice": 2, "cell": {"a": 7.846}, "sites": [["Tb", "8a", 0.125, 0.125, 0.125], ["Mn", "16d", 0.5, 0.5, 0.5]], "relaxed_in": "r²SCAN", "before_relaxation": {"source": "a measured one from the Crystallography Open Database", "space_group": "Fd-3m", "origin_choice": 2, "cell": {"a": 7.62}, "sites": [["Tb", "8a", 0.125, 0.125, 0.125], ["Mn", "16d", 0.5, 0.5, 0.5]]}}, "notes_on_the_results": {"notes": ["Its volume ends 9% larger than in the measured structure from which it began, which is beyond the usual error.", "The formation energy is relative to hcp Tb (taken without spin, though weak 5d moments would lower that metal by about 20 meV per atom in r²SCAN with 4f frozen) and antiferromagnetic δ-Mn (lower in r²SCAN than its usual form).", "Another structure of this formula, one from the Materials Project in space group Cmcm, lies 10 meV per atom above the crystal.", "The relaxed crystal is itself among the listed phases, one from the Materials Project, and the Materials Project or the COD lists a sample in its space group.", "In its magnetic order, a distortion strains the crystal by up to 0.8% and shifts atoms by up to 0.07 Å, which is averaged out in the structure that is given."]}, "run_times": {"relaxation_and_ground_state": ["The learned potential PET-OMat, first guess at the structure, which DFT may not use (6 atoms): 10 s on 4 vCPUs (AMD EPYC).", "Our DFT code, r²SCAN single point, 2 runs (6 atoms, spin-polarised): 8 s (5×5×5 k-mesh) and 11 s (7×7×7 k-mesh, light settings) on 4 vCPUs (AMD EPYC).", "Our DFT code, r²SCAN relaxation (6 atoms, 7×7×7 k-mesh, spin-polarised, 6 steps): 17 s on 4 vCPUs (AMD EPYC).", "Our DFT code, r²SCAN relaxation (12 atoms, 150 k-points, spin-polarised, 5 steps): 21 s on 16 vCPUs (AMD EPYC).", "Our DFT code, r²SCAN single point, 9 runs (spin-polarised): from 8 s (6 atoms, 7×7×7 k-mesh, light settings) to 32 s (12 atoms, 216 k-points, light settings) on 4 vCPUs (AMD EPYC), summing to 2.5 min.", "Our DFT code, r²SCAN single point, 2 runs (12 atoms, spin-polarised): 15 s (256 k-points, light settings) and 20 s (392 k-points) on 16 vCPUs (AMD EPYC).", "Our DFT code, r²SCAN single point with band energies (12 atoms, 392 k-points, bands at 100 k-points, spin-polarised): 36 s on 16 vCPUs (AMD EPYC).", "Together these used 38 vCPU-minutes."]}}